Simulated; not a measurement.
{"formula": "LaMnGe3", "space_group": "I4mm", "property": "electric field gradients and quadrupole couplings", "method": {"name": "r²SCAN", "program": "dft", "known_error": "In our tests on 74 crystals, none a known magnet or with a U, 83 quadrupole couplings lay typically 10% from the measured ones, but small ones can be far off, and in four salts with nearly degenerate d orbitals Fe's Mössbauer splittings were mostly 1.6 to 3 times too large."}, "notes": ["The gradients are for atoms at rest. Vzz is the tensor's principal value of largest size. A coupling is the size of eQVzz/h, for the isotope's tabulated quadrupole moment Q (Stone, IAEA, INDC(NDS)-0833, 2021). A site's number counts its element's sites in the structure's order.", "The remaining notes are on the crystal's structure and ground state.", "A non-collinear magnetic order, of which none was calculated, may be lower.", "r²SCAN can give a metal moments that are too large, or that the real one lacks, and can choose the wrong order."], "caution": "Some of these results are doubtful; see the notes after them.", "structure": {"cell": {"a": 4.496, "c": 9.972}, "sites": [["La", "2a", 0, 0, 0], ["Mn", "2a", 0, 0, 0.3334], ["Ge", "2a", 0, 0, 0.5737], ["Ge", "4b", 0, 0.5, 0.2359]], "relaxed_in": "r²SCAN", "starting_structure": "a calculated one from the Alexandria database"}, "values": {"sites": {"La": {"Vzz_1e21_V_per_m2": 2.1, "asymmetry": 0.18, "isotope": "139La", "quadrupole_coupling_size_MHz": 10.5, "highest_NQR_line_MHz": 2.23}, "Mn": {"Vzz_1e21_V_per_m2": -1.19, "asymmetry": 0.46, "isotope": "55Mn", "quadrupole_coupling_size_MHz": 9.53, "highest_NQR_line_MHz": 2.75}, "Ge1": {"Vzz_1e21_V_per_m2": -6.55, "asymmetry": 0.12, "isotope": "73Ge", "quadrupole_coupling_size_MHz": 31.0, "highest_NQR_line_MHz": 5.17}, "Ge2": {"Vzz_1e21_V_per_m2": 18.1, "asymmetry": 0.48, "isotope": "73Ge", "quadrupole_coupling_size_MHz": 85.9, "highest_NQR_line_MHz": 14.1}}}, "ground_state": {"method": "r²SCAN", "program": "dft", "energy_above_hull_meV_per_atom": 115, "magnetic_order": "antiferromagnetic", "kind_of_order_is_decided_in_this_method": false}, "notes_on_the_results": {"notes": ["By Löwdin's projections, Mn's d orbitals hold 5.74 electrons, and dxy + dx²−y² − (dxz + dyz)/2 − dz² is −0.07, with z along the axis of Vzz. These counts move charge from anions to cations, so they compare only between sites with like neighbours, and to about 0.03 electron. A positive imbalance makes Vzz more positive, but uneven p orbitals, which aren't counted, often outweigh it.", "At La, Ge1 and Ge2, a coarser mesh of k-points may change the gradient by up to a quarter, or by 0.04 × 10²¹ V/m² where it is small.", "The gradients are those of the magnetic state, whose order, uneven filling of the orbitals or slight distortion can give a site a gradient or an asymmetry that the structure's symmetry forbids. Where it makes a site's atoms differ, the largest is given. Vzz runs from −1.19 to +0.81 at Mn, from −1.67 to +2.10 at La, from −6.55 to −3.97 at Ge1 and from +16.0 to +18.1 at Ge2. An NQR line leaves out the hyperfine field of that order, which would split it.", "The remaining notes are on the crystal's structure and ground state.", "Another structure of this formula, one built by analogy with a form of LaCrGe₃, in space group P6_3/mmc, lies 65 meV per atom below the crystal.", "The magnetic order is undecided, since the lowest states are too close to rank with confidence.", "In its magnetic order, a distortion strains the crystal by up to 0.7% and shifts atoms by up to 0.07 Å, which is averaged out in the structure that is given."]}, "run_times": {"this_property": ["r²SCAN single point with electric field gradients, 2 runs (20 atoms, spin-polarised): 2.3 min (225 k-points) and 9.2 min (480 k-points) on 16 vCPUs.", "r²SCAN single point (20 atoms, 256 k-points, spin-polarised): 4.0 min on 16 vCPUs (AMD EPYC).", "Together these used 4.1 vCPU-hours."]}}